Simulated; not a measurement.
{"formula": "Mg5CoO6", "space_group": "C2/m", "property": "band gap", "method": {"name": "HSE06, without phonons or spin–orbit coupling", "program": "dft", "known_error": "In our tests on 44 magnetic insulators of 3d metals, HSE06 missed the measured gap, mostly an edge of absorption, by 0.7 eV on average, and was usually too wide."}, "notes": ["Whether the gap is direct is judged in the zone of the magnetic cell, which is twice as large as the crystal's primitive cell and folds its bands.", "Excitations within a partly filled d shell can absorb light far below this gap.", "The remaining notes are on the crystal's structure and ground state.", "r²SCAN+U can choose the wrong magnetic order, or give one to a crystal that really has none."], "values": {"band_gap_eV": 4.55, "gap_type": "indirect", "least_direct_gap_eV": 4.61, "sizes_of_the_largest_moments_within_atomic_spheres_μB": {"Co": 2.63}}, "structure": {"cell": {"a": 5.159, "b": 8.944, "c": 5.165, "beta": 109.53}, "sites": [["Mg", "2a", 0, 0, 0], ["Mg", "4g", 0, 0.3346, 0], ["Mg", "4h", 0, 0.1674, 0.5], ["Co", "2d", 0, 0.5, 0.5], ["O", "4i", 0.2467, 0, 0.7537], ["O", "8j", 0.2473, 0.1688, 0.2478]], "relaxed_in": "r²SCAN+U (U = 2.3 eV on Co)", "starting_structure": "a calculated one from the Alexandria database"}, "ground_state": {"method": "r²SCAN+U", "program": "dft", "energy_above_hull_meV_per_atom": 2, "band_gap_eV": 3.44, "magnetic_order": "antiferromagnetic"}, "run_times": {"this_property": ["HSE06 single point with band energies (24 atoms, 30 k-points, bands at 5 k-points, spin-polarised): 61 s on 16 vCPUs (AMD EPYC)."]}}